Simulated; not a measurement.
{"formula": "Sc2ZrPd3", "space_group": "P4/mmm", "property": "plasma frequency and Fermi velocity", "method": {"name": "r²SCAN", "program": "The DFT code and BoltzTraP2 26.3.1", "known_error": "In our tests on 28 metals, its plasma frequencies missed the measured ones by 13% in the median and were mostly too high, most of all in the magnets Fe and FeSn, at 1.7 and 2.6 times the measured."}, "notes": ["BoltzTraP2 interpolated the bands from 675 irreducible k-points. The sums over the Fermi surface are at 300 K, without spin–orbit coupling. The plasma frequency is Drude's, unscreened. All electrons are taken to have one mean free path λ, which isn't calculated. Correlations that make electrons heavier are left out.", "These are the figures of the magnetic order that is given, and can change much with that order."], "caution": "The crystal's structure or ground state is in some doubt; see the notes after the results.", "structure": {"cell": {"a": 3.255, "c": 10.229}, "sites": [["Sc", "2g", 0, 0, 0.3368], ["Zr", "1a", 0, 0, 0], ["Pd", "1d", 0.5, 0.5, 0.5], ["Pd", "2h", 0.5, 0.5, 0.1804]], "relaxed_in": "r²SCAN", "starting_structure": "a calculated one from the Alexandria database"}, "values": {"plasma_frequency_eV": 5.13, "rms_fermi_velocity_1e5_m_per_s": 5.18, "resistivity_times_mean_free_path_1e-16_ohm_m2": 10.4, "lowest_plasma_frequency_eV": 4.13, "highest_plasma_frequency_eV": 5.56, "resistivity_times_mean_free_path_along_best_axis_1e-16_ohm_m2": 9.06, "resistivity_times_mean_free_path_along_worst_axis_1e-16_ohm_m2": 14.8}, "ground_state": {"method": "r²SCAN", "program": "dft", "energy_above_hull_meV_per_atom": 36, "magnetic_order": "antiferromagnetic", "kind_of_order_is_decided_in_this_method": false}, "notes_on_the_results": {"notes": ["The plasma frequency is 5.56 eV in the ab plane and 4.13 along c, with a root mean square of 5.13. On their own k-mesh, these sums have 0.68 states per eV and atom at the Fermi level.", "The resistivity times λ is 9.06 × 10⁻¹⁶ Ω m² in the ab plane and 14.8 along c, with a harmonic mean of 10.4.", "The remaining notes are on the crystal's structure and ground state.", "The magnetic order is undecided, since the lowest states are too close to rank with confidence. DFT often gives a metal weak moments that the real one lacks, so this one's may not be real."]}, "run_times": {"this_property": ["r²SCAN single point with band energies, 8 runs (12 atoms, 484 k-points, spin-polarised): from 24 s (bands at 338 k-points) to 60 s (bands at 320 k-points) on 16 vCPUs, summing to 5.1 min.", "BoltzTraP2, band interpolation and Boltzmann transport, 4 runs (12 atoms, 20 bands): from 9 s (56 irreducible k-points) to 15 s (675 irreducible k-points) on 4 vCPUs (AMD EPYC), summing to 47 s.", "Together these used 85 vCPU-minutes."]}}